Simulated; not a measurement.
{"material": "amorphous As₁₈Ge₁₇Sb₉Se₅₆", "family": "selector and phase-change alloys", "design": {"base": "Se", "second": "Sb", "second_percent": 9, "third": "As", "third_percent": 18, "fourth": "Ge", "fourth_percent": 17}, "nominal_atomic_percent": {"As": 18.0, "Ge": 17.0, "Sb": 9.0, "Se": 56.0}, "method": "One cell of this glass, which learned potentials quenched from the melt and DFT then relaxed. One cell's values scatter about the glass's. The melts were cooled under a load, which was chosen to bring six trial glasses near their measured densities. So fast a quench leaves more disorder than a real glass has, and the composition may really crystallise or unmix. VASP then calculated the cells in r²SCAN+rVV10 at one k-point, without spin. A cell counts as relaxed if no force is over 0.15 eV/Å. A learned potential proposes how the ions follow a strain or a field, and directions in which it slides are pinned. That can leave one cell's modulus a fifth too high. The moduli are Voigt's averages, an upper bound. Neighbours are counted within 0.4 Å of the sum of their covalent radii but not across four-membered rings, and their means are over the atoms. The mean bond length averages each kind of bond's median. The formation energy is from the elements' crystals and molecules, whose runs had their own cutoff and k-meshes, with no correction. The electrons' responses are plain r²SCAN's. The spectrum is of independent electrons on a finer mesh, with the empty bands raised by HSE06's shift. Tauc's line is fitted where α is 100,000 to 400,000 per cm. The index is at 1550 nm, from that spectrum alone. The index leaves out the defects' absorption, below the Tauc gap or under 0.25 eV in r²SCAN. A nearly gapless cell's index can be a fifth from the others'.", "check_against_measurements": {"summary": "Against measurements on chalcogenide films and glasses, this method's mean error, and its root-mean-square error in a change, were: density 3% low and 4% (32 cases, and 1 with no value); Young's modulus 14% low and 20% (32 cases); index 7% high and 11% (18 cases); dielectric constant κ 4% high and 24% (8 cases, and 2 with no value); Tauc gap 22% low and 29% (27 cases). Over amorphous materials of all sorts, they were 1% high and 2% for 50 bond lengths, and 1% high and 13% for 53 coordination numbers. Between like materials the Tauc gap did no better than predicting no change. There were too few cases to judge dielectric constant κ. No formation energy or thermal conductivity was compared.", "properties": {"density": {"bar": "met", "least_change_taken_as_resolved": "10%"}, "Young's modulus": {"bar": "missed, with an error in a change of 20%, against a bar of 13% and 44% for predicting no change", "least_change_taken_as_resolved": "22%"}, "refractive index": {"bar": "missed, with an error in a change of 11%, against a bar of 3.5% and 22% for predicting no change", "least_change_taken_as_resolved": "13%"}, "mean bond length": {"bar": "missed, with an error in a change of 2.7% among films, against a bar of 2% and 22% for predicting no change", "least_change_taken_as_resolved": "4%"}, "mean coordination number": {"bar": "missed, with an error in a change of 13% (15% among films), against a bar of 10% and 69% for predicting no change", "least_change_taken_as_resolved": "17%"}}, "failed": {"Tauc gap, between like materials": "an error in a change of 29%, against a bar of 9% and 24% for predicting no change"}}, "atoms_in_the_cell": {"As": 17, "Ge": 17, "Sb": 9, "Se": 55}, "density_g_per_cm3": 4.61, "youngs_modulus_gpa": 17.388, "mean_coordination": 2.571, "mean_bond_length_angstrom": 2.461, "formation_energy_ev_per_atom": -0.131, "static_dielectric_constant": 13.965, "refractive_index": 2.887, "tauc_gap_ev": 1.446, "bulk_modulus_gpa": 15.428, "shear_modulus_gpa": 6.626, "electronic_dielectric_constant": 7.927, "hse06_gap_between_levels_at_gamma_ev": 1.248, "failures": [], "structure_from_the_learned_potential": {"cubic_cell_side_angstrom": 14.211, "positions_angstrom": {"As": [[4.3, 6.865, 5.875], [3.78, 3.808, 3.38], [6.12, 13.988, 11.401], [11.228, 6.944, 4.988], [11.564, 9.332, 4.659], [14.141, 5.967, 6.651], [10.003, 1.01, 8.235], [2.587, 4.427, 12.578], [9.072, 6.928, 3.778], [5.708, 12.495, 9.469], [6.375, 5.664, 6.681], [3.96, 10.636, 11.819], [2.817, 4.996, 5.306], [6.763, 2.662, 2.07], [8.643, 2.76, 9.405], [5.7, 12.091, 12.952], [7.51, 0.504, 3.194]], "Ge": [[13.18, 9.032, 13.82], [9.037, 12.522, 1.556], [5.094, 5.36, 9.633], [7.432, 10.123, 3.989], [10.145, 2.903, 11.446], [10.988, 11.196, 7.279], [6.891, 8.747, 12.189], [9.761, 3.533, 5.999], [1.507, 5.83, 8.537], [3.891, 10.806, 4.404], [4.59, 2.84, 12.7], [0.283, 11.277, 5.379], [13.534, 3.581, 6.692], [0.644, 2.556, 9.954], [13.986, 10.768, 11.038], [0.395, 11.698, 0.379], [5.598, 12.515, 6.129]], "Sb": [[10.2, 11.733, 10.402], [1.03, 0.202, 3.894], [14.054, 6.997, 10.291], [8.031, 5.933, 13.591], [13.845, 0.032, 7.599], [11.755, 5.124, 14.149], [2.905, 6.685, 1.591], [11.145, 0.917, 14.099], [1.532, 0.765, 0.229]], "Se": [[0.573, 3.089, 12.297], [7.814, 12.04, 5.373], [8.776, 13.229, 8.709], [5.155, 8.911, 10.626], [6.757, 13.093, 1.59], [3.953, 0.798, 11.579], [3.282, 7.324, 8.002], [14.018, 13.484, 13.15], [7.767, 10.944, 12.467], [2.167, 12.724, 1.586], [3.404, 11.961, 9.951], [1.715, 10.016, 3.906], [12.496, 12.078, 9.09], [10.128, 6.935, 0.705], [13.806, 6.776, 0.005], [1.497, 12.481, 6.986], [5.033, 1.735, 0.637], [10.161, 12.754, 13.69], [5.329, 14.163, 7.78], [5.451, 3.75, 7.751], [12.626, 7.759, 3.22], [6.294, 7.783, 0.064], [11.991, 9.358, 11.812], [8.605, 7.321, 11.458], [6.915, 6.781, 8.708], [11.185, 5.087, 11.597], [1.05, 1.975, 6.111], [1.09, 0.268, 9.718], [1.224, 9.807, 13.409], [2.47, 3.672, 8.976], [9.075, 2.47, 13.56], [1.456, 6.196, 3.717], [9.178, 10.237, 2.323], [14.15, 1.705, 2.13], [8.66, 1.45, 6.253], [13.178, 9.599, 6.478], [12.771, 10.591, 1.412], [5.075, 5.659, 2.545], [4.268, 13.166, 4.274], [8.604, 4.605, 4.18], [13.145, 12.874, 4.206], [9.821, 9.704, 8.855], [5.611, 2.599, 4.254], [1.952, 4.428, 0.663], [9.719, 4.537, 8.169], [6.325, 4.007, 11.66], [12.462, 6.735, 8.202], [11.907, 3.024, 5.074], [12.774, 3.029, 8.916], [7.905, 8.285, 5.461], [5.348, 9.773, 2.842], [0.983, 9.187, 9.619], [4.58, 10.423, 6.64], [11.735, 1.118, 11.512], [9.905, 0.156, 2.806]]}}, "structure_relaxed_by_dft": {"cubic_cell_side_angstrom": 14.2, "positions_angstrom": {"As": [[4.26, 6.964, 5.711], [3.805, 3.823, 3.453], [6.285, 13.954, 11.386], [11.277, 6.973, 4.968], [11.563, 9.401, 4.709], [14.064, 6.031, 6.653], [9.963, 1.036, 8.247], [2.67, 4.33, 12.564], [9.137, 6.964, 3.718], [5.737, 12.477, 9.463], [6.357, 5.749, 6.455], [3.978, 10.661, 11.833], [2.809, 5.022, 5.351], [6.74, 2.638, 2.18], [8.564, 2.741, 9.446], [5.862, 12.04, 12.923], [7.535, 0.483, 3.253]], "Ge": [[13.139, 8.903, 13.764], [9.072, 12.506, 1.538], [5.083, 5.673, 9.509], [7.415, 10.147, 3.947], [10.085, 2.832, 11.464], [10.898, 11.254, 7.323], [6.801, 8.59, 12.084], [9.734, 3.58, 6.03], [1.516, 5.871, 8.484], [3.874, 10.828, 4.402], [4.658, 2.746, 12.847], [0.287, 11.265, 5.444], [13.537, 3.614, 6.691], [0.67, 2.599, 9.957], [13.888, 10.752, 11.023], [0.445, 11.603, 0.29], [5.608, 12.565, 6.104]], "Sb": [[10.17, 11.718, 10.444], [0.969, 0.15, 3.898], [14.12, 7.037, 10.317], [7.864, 5.842, 13.719], [13.847, 0.085, 7.585], [11.581, 5.152, 0.019], [2.879, 6.674, 1.613], [11.171, 0.858, 14.076], [1.583, 0.7, 0.209]], "Se": [[0.59, 3.067, 12.314], [7.826, 12.037, 5.366], [8.821, 13.146, 8.604], [5.082, 8.974, 10.529], [6.819, 13.18, 1.505], [4.096, 0.719, 11.654], [3.369, 7.302, 7.969], [14.138, 13.395, 13.008], [7.831, 10.724, 12.48], [2.174, 12.641, 1.556], [3.424, 12.052, 10.006], [1.712, 9.956, 3.994], [12.476, 12.113, 9.138], [10.104, 7.138, 0.546], [13.736, 6.661, 0.051], [1.527, 12.516, 6.994], [4.925, 1.73, 0.857], [10.184, 12.679, 13.668], [5.394, 14.187, 7.796], [5.315, 3.963, 7.668], [12.631, 7.895, 3.219], [6.075, 7.719, 14.161], [11.948, 9.211, 11.727], [8.419, 7.02, 11.44], [6.843, 7.047, 8.391], [11.117, 4.995, 11.607], [1.041, 1.987, 6.042], [1.168, 0.319, 9.658], [1.213, 9.644, 13.349], [2.474, 3.697, 8.909], [9.028, 2.323, 13.554], [1.382, 6.074, 3.695], [9.168, 10.232, 2.301], [0.001, 1.693, 2.101], [8.591, 1.514, 6.266], [13.162, 9.611, 6.554], [12.785, 10.528, 1.327], [5.056, 5.742, 2.647], [4.271, 13.193, 4.238], [8.663, 4.648, 4.13], [13.07, 12.807, 4.284], [9.769, 9.704, 8.892], [5.658, 2.633, 4.389], [2.066, 4.381, 0.682], [9.718, 4.527, 8.227], [6.354, 4.002, 11.897], [12.43, 6.708, 8.306], [11.875, 2.996, 5.128], [12.771, 2.96, 8.888], [7.947, 8.332, 5.406], [5.311, 9.779, 2.821], [0.955, 9.249, 9.539], [4.607, 10.47, 6.636], [11.695, 1.049, 11.473], [9.941, 0.124, 2.829]]}}, "run_times": ["melt and quench on a learned NEP in LAMMPS, and an anneal on PET-MAD-S 1.6, 6 runs (98 to 102 atoms): 887 to 941 s each on 4 vCPUs (AMD EPYC).", "r²SCAN+rVV10 relaxation in VASP, 6 runs (98 to 102 atoms): 477 to 1,629 s each on 16 vCPUs (AMD EPYC, Intel Xeon).", "r²SCAN response to a field in VASP, 4 runs (98 to 102 atoms): 1,398 to 2,499 s each on 16 vCPUs (AMD EPYC, Intel Xeon).", "r²SCAN+rVV10 force constants in VASP, 4 runs (98 to 102 atoms): 349 to 712 s each on 16 vCPUs (AMD EPYC, Intel Xeon).", "r²SCAN+rVV10 elastic constants in VASP, 6 runs (98 to 102 atoms): 565 to 1,021 s each on 16 vCPUs (AMD EPYC).", "HSE06 levels in VASP, 4 runs (98 to 102 atoms): 146 to 227 s each on 16 vCPUs (AMD EPYC).", "r²SCAN optical spectrum in VASP, 4 runs (98 to 102 atoms): 363 to 698 s each on 16 vCPUs (AMD EPYC)."]}